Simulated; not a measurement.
{"formula": "Hf2PdPt", "space_group": "Pmn2_1", "property": "electric field gradients and quadrupole couplings", "method": {"name": "r²SCAN", "program": "our DFT code", "known_error": "These runs use's own PAW data, which differ from the ground state's."}, "notes": ["The gradients are for atoms at rest. Vzz is the tensor's principal value of largest size. A coupling is the size of eQVzz/h, for the isotope's tabulated quadrupole moment Q (Stone, IAEA, INDC(NDS)-0833, 2021). A site's number counts its element's sites in the structure's order.", "Spin–orbit coupling is left out, which can move the gradients at and beside Hf and Pt. In our tests it moved some heavy elements' by next to nothing, and Bi's in Bi₂Se₃ by over half.", "We haven't compared a gradient at Pt with measurement, so the known error doesn't cover it."], "caution": "Some of these results are doubtful; see the notes after them.", "structure": {"cell": {"a": 4.392, "b": 6.251, "c": 5.405}, "sites": [["Hf", "2a", 0, 0.0706, 0], ["Hf", "2a", 0, 0.5757, 0.2085], ["Pd", "2a", 0, 0.7014, 0.6924], ["Pt", "2a", 0, 0.2077, 0.513]], "relaxed_in": "r²SCAN", "starting_structure": "a guess, made by putting other elements into another crystal's structure, and relaxing or resizing it with learned potentials"}, "values": {"sites": {"Hf1": {"Vzz_1e21_V_per_m2": -13.1, "asymmetry": 0.87, "isotope": "177Hf", "quadrupole_coupling_size_MHz": 1066, "highest_NQR_line_MHz": 210}, "Hf2": {"Vzz_1e21_V_per_m2": 18.9, "asymmetry": 0.76, "isotope": "177Hf", "quadrupole_coupling_size_MHz": 1540, "highest_NQR_line_MHz": 310}, "Pd": {"Vzz_1e21_V_per_m2": 10.1, "asymmetry": 0.14, "isotope": "105Pd", "quadrupole_coupling_size_MHz": 161, "highest_NQR_line_MHz": 48.0}, "Pt": {"Vzz_1e21_V_per_m2": 29.8, "asymmetry": 0.01, "Vzz_axis": "at 86° to its shortest bond (to Hf)"}}}, "ground_state": {"method": "r²SCAN", "program": "our DFT code", "energy_above_hull_meV_per_atom": 7, "magnetic_order": "none"}, "notes_on_the_results": {"notes": ["Among the atoms of Pt, Vzz lies along 2 different directions.", "By Löwdin's projections in our DFT code, Pt's d orbitals hold 8.84 electrons, and dxy + dx²−y² − (dxz + dyz)/2 − dz² is −0.05, with z along the axis of Vzz. These counts move charge from anions to cations, so they compare only between sites with like neighbours, and to about 0.03 electron. A positive imbalance makes Vzz more positive, but uneven p orbitals, which aren't counted, often outweigh it.", "The gradient at Pd and Pt is what is left of large parts that cancel. In our repeats of gradients over 0.3 × 10²¹ V/m² that passed our other checks, our DFT code's and VASP's sizes differed by over a quarter at 3 of 36 sites of Pd.", "At Hf1, Hf2 and Pd, a coarser mesh of k-points may change the gradient by up to a quarter, or by 0.04 × 10²¹ V/m² where it is small.", "Where the asymmetry is near 1, Vzz's sign and axis say little.", "The remaining notes are on the crystal's structure and ground state.", "Learned potentials relaxed some other structures of this formula and put them higher, and DFT didn't calculate them, so one may still be lower."]}, "run_times": {"this_property": ["Our DFT code, r²SCAN single point with electric field gradients (8 atoms, 2,574 k-points): 51 s on 16 vCPUs (Intel Xeon).", "Our DFT code, r²SCAN single point with electric field gradients on a coarser k-mesh as a check (8 atoms, 1,296 k-points): 3.1 min on 4 vCPUs (Intel Xeon).", "Our DFT code, r²SCAN single point (8 atoms, 588 k-points): 2.0 min on 4 vCPUs (Intel Xeon).", "Together these used 34 vCPU-minutes."]}}